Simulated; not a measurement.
{"film": "Ir", "face": "Ir(211)", "precursor": "Ir(MeCp)(cod)", "co_reactants": ["H2"], "abbreviations": {"MeCpH": "1-methylcyclopentadiene, C6H8", "MeCp": "methylcyclopentadienyl, C6H7", "cod": "1,5-cyclooctadiene, C8H12"}, "about": "A calculated cycle of thermal atomic layer deposition (ALD), in growth on one face of the film itself, so it says nothing of nucleation on another material. Its values are calculated, and use a measurement only where they say so. The precursor and the process may never have been tried, and volatility wasn't calculated. * marks an adsorbed species, (g) a gas and (s) a solid. Formulas show which atoms are joined, and no multiple bonds.", "caveat": "In rev-vdW-DF2's tests of this slab with Cl, CO and an adatom, a finer k-mesh than the energies' moved an energy of adsorption by up to 0.008 eV (0.4%), a wider cell (where the site was the same) by 0.009 eV (0.5%), and more held layers by 0.02 eV (1.2%), where the percentages are of those energies' mean size.", "series": ["Thermal ALD on Ir(211) with H2, in which the metal's precursor changes", "Thermal ALD on Ir(211) from Ir(MeCp)(cod), in which the co-reactant changes", "Thermal ALD from Ir(MeCp)(cod) and H2, in which the film or its face changes"], "conditions": "Ir(MeCp)(cod) at 10 Pa for 2 s, then H2 at 100 Pa for 10 s, each followed by 5 s in vacuum.", "method": {"slab": "The slab was cut from the crystal at rev-vdW-DF2's lattice (a = 3.859 Å), and is 8.5 Å thick, with its lowest 50% of atoms held. It has (111) terraces three atoms wide, between (100) steps.", "dft": "Plane-wave PAW DFT in our DFT code. Each adsorbed fragment and each step was calculated alone on a slab about 11 to 14 Å wide. Learned potentials proposed poses and paths, and rev-vdW-DF2 gave the structures and the adsorbates' harmonic vibrations. r²SCAN+rVV10, optB88-vdW and RPBE are single points on those. optB88-vdW is close kin to rev-vdW-DF2, so their agreement shows little. RPBE has no dispersion, and can leave a molecule unbound on those structures, which acts as a false barrier to its landing, so its kinetics means little for bulky precursors.", "network": "The steps were listed by rule: the loss of each ligand, the scissions of small fragments, chosen transfers of H and of ligands, and the ways to volatile products. A step outside that list may be faster. A metal complex or silane that any of our cycles doses is taken only in the pose in which it lands, even where a step makes it on the face. Some have a form that is lower by 0.2 to about 2 eV, so such a step can be far too slow. A larger ligand breaks down only by the one or two routes that a rough search with the learned potential PET-MAD found easiest, and takes H in one order. That choice matters: for one Ru precursor, adding other cycles' carbon fragments cut the growth 7 to 600 times, and the precursor's own deposition thousands of times.", "rates": "Harmonic transition-state theory, on the adsorbates' own modes less a saddle's lowest, with those under 50 cm⁻¹ raised to that, and ideal gases with their full entropy. There's no tunnelling, and equivalent paths count once. Diffusion and a molecule's landing in its adsorbed state are assumed to have no barrier. An atom joins or leaves a solid, with no barrier, as a bare adatom. On a flat face a lone one usually lies well above the solid, so the last ligand may leave more easily at a real step or island. A metal atom can also do so with one of the face's O, as at a kink, and in a further run with one halogen. Either can give etching, which may or may not be real. Where DFT's layers of a compound film's own elements, or of Al or Zn, gather into islands, atoms also pass straight between those and the solids, which can speed etching as well as growth, though a step's values are a lone adatom's. Other atoms first have to leave theirs.", "simulation": "Our own mean-field rate equations, with 15 sites a nm² and nothing fitted to measurements, ran from the clean face for up to 100 cycles. Residues can go on building up for thousands, so even a growth that isn't marked as still changing may later fall, or stop. By-products never return, one with a metal, Si or B but no C or H leaves no faster than its vapour pressure in that functional allows (where it isn't also a reactant, and the calculated solids and 100 Pa of O2 can make it up; RPBE's is often many powers of ten above the others', and can give false etching), and the face keeps its structure. In a cycle, residues stay on top and block the face, and a solid that their chemical potentials favour is only noted. The precursor was also run by itself, on the steps that all its cycles on this face share, and once more with its metal's carbides, nitrides, oxides and phosphides free to grow and one atomic layer of the film within reach. Any carbon of its own can also become graphite, with no barrier, in a third such run, and in no other. In those three its own O, and its N except on a nitride, are crowded as its other fragments are. No other solid has a surface of its own, so the model can miss the growth of an oxide that ends a real window. The cycles ended sooner only where they repeated exactly, or were very slow to integrate. Any others are marked as still changing if their deposit varied by over 5% plus 0.005 atoms a nm² in the last 30, unless they swing. A swing's mean can depend on the time steps. Bare foreign adatoms that are under 1e-20 a site name no solid, unless the face also holds islands of them, or bare carbon chains.", "crowding": "A fragment's binding weakens as in DFT's layers of it, or of one with the same two or more atoms other than H, and steeply beyond the densest, which a small cell can make too sharp for a large ligand. Any other, and NH3, is raised by the layer's spreading pressure times its van der Waals footprint, and if it's volatile by at most its binding. Any attraction in DFT's layers is left out, unless single atoms gather into islands. A gas with a calculated vapour pressure counts as volatile above 1e-4 Pa, a sharp switch that can itself start or stop the growth. Only this cycle's own layers lend their curves, so another cycle on this face may crowd the same fragment differently. A molecule that may lie on top of the layer takes almost no room, so one that evaporates slowly can pile up past a layer. A metal complex's saddle is raised as its reactants are, and any other by the mean of its two sides. There are no hydrogen bonds between unlike species, so NH3 and H2O are hindered too much. In 5678 of our rev-vdW-DF2 calculations of a fragment or a saddle in a layer of another, made after this rule was chosen, the mean rise was 0.52 eV, and 0.80 eV by this rule, whose mean error was 0.50 eV (77% of the rises' mean size). 40% of those layers were of O, CO, Cl or F, and 75% on pure metals. A full layer can jam, since a step's products need their whole size in it, which can give a false lack of growth. Growth can be very sensitive to those sizes: making one residue 7% smaller cut one cycle's a hundredfold, and giving fragments that differ only in H their own sizes, in place of one, moved some onsets by over 200 K, in several functionals alike. The model also assumes that H crowds only H, that bare metal atoms crowd only each other, that a co-reactant's own O, N, halogen, Si, B, Al or Zn species crowd only each other (but for O beside a halide or oxide precursor), and that all the rest crowd each other. In DFT's layers those groups do crowd each other. The assumption stands in for a real layer's defects and for reactions on top of it, so the groups' amounts can add up to more than a real face holds. One further run has a single group. Where a layer was calculated in two cells, and its lone fragment binds more strongly in the wider one than in the narrower, that gain is left out, as is any smaller repulsion."}, "checks_against_measurements": ["This model missed our pass mark against published processes (70% of each outcome right, and temperatures within 50 K, better than guessing their median and 75% in order). So did an earlier version, whose cases guided its changes. It ran at its own doses, on flat faces, and is fitted to no case, but wasn't built blind to any. Growth counted, self-limited or not, at any temperature that the paper tried, unless one foreign solid stayed favoured. The figures are rev-vdW-DF2's. Its new cases are too few for a pass. Of 6 processes that grew the metal, it grew it in 3, but all of those are just old cases with one more dose. In 6 that grew an oxide or a nitride, it grew no metal, but nothing else either. For 7 precursors, its temperatures of decomposition were a mean 219 K from the published ones (42% of the absolute temperature; +162 K with its sign), or 120 K (23%; +40 K) if their carbon can become graphite, against 85 K for guessing their median. Many of the published ones are only upper bounds, and one is disputed. On the old cases, which are no test of the changes, it grew the metal in 19 of the 24 that did (RPBE in 4, and rev-vdW-DF2 in 2 if every adsorbate crowds every other), and wrongly in 3 of the 11 that didn't. It was off by 78 K (16%; +58 K) in 18 lowest reported temperatures of growth, against 47 K for guessing, and by 267 K (50%; +255 K) in 8 of decomposition, or 126 K (24%; +37 K) with graphite, against 86 K. Temperatures outside 50 to 650 °C count as those ends, and without graphite 9 of the 15 precursors didn't decompose below 650 °C. Most of the processes that grew the metal burn the ligands of Ru, Rh or Ir, and none confirms the model's growth from a chloride, or of a silicide or an aluminide.", "Against the tabulated enthalpies of 26 whole reactions of 12 precursors (halides, carbonyls and RuO₄), for each molecule of precursor, the mean absolute error was 1.57 eV (47% of the mean size) in rev-vdW-DF2, 1.59 (47%) in r²SCAN+rVV10, 1.94 (57%) in optB88-vdW and 1.76 (52%) in RPBE. Every one was too far uphill in every method, so the methods' spread doesn't show this error. VASP repeated three of them in all but RPBE, and was a further 0.05 to 0.36 eV uphill (2% to 13% of the error). In rev-vdW-DF2, 93 differences between them of over 0.3 eV (5.1 on average) were 15% off, and 95% had the right sign. So rev-vdW-DF2 missed our pass mark (0.5 eV and 15%). For 3 that burn two precursors' ligands, the mean absolute error was 5.53 eV (8.9% of the mean size) in rev-vdW-DF2, 4.46 (7.1%) in r²SCAN+rVV10, 5.67 (9.1%) in optB88-vdW and 4.88 (7.8%) in RPBE. So rev-vdW-DF2 missed our pass mark (the same).", "Against 15 barriers of small molecules on Ru, Rh, Ir and NiAl, derived from measurements (three are those of functionals that match molecular beams, one of them RPBE), the mean absolute error was 0.41 eV (46% of the mean size) in rev-vdW-DF2, 0.50 (55%) in r²SCAN+rVV10, 0.35 (39%) in optB88-vdW and 0.16 (18%) in RPBE. On average rev-vdW-DF2 put the 7 from the gas 0.56 eV (77%) too low, the 5 splittings on the surface 0.29 eV (31%) too low and the 3 recombinations 0.28 eV (22%) too high. In rev-vdW-DF2, 29 differences between them of over 0.2 eV (0.87 on average) were 58% off, and 86% had the right sign. So rev-vdW-DF2 missed our pass mark (0.2 eV and 25%, with differences under 50% off and 85% right in sign). RPBE met it. Trends between faces are barely tested. No measured case had a halogen, a precursor or a large ligand, or was on Mo or a silicide.", "Against 9 binding energies of H, O and small molecules on Ru, Rh and Ir, derived from measurements, the mean absolute error was 0.33 eV (29% of the mean size) in rev-vdW-DF2, 0.49 (43%) in r²SCAN+rVV10, 0.33 (29%) in optB88-vdW and 0.29 (25%) in RPBE. In rev-vdW-DF2, all of them were too strong. RPBE's error is mostly that of NH₃ and two alkanes, which it binds too weakly or not at all. In rev-vdW-DF2, 7 differences between them of over 0.2 eV (0.61 on average) were 25% off, and 100% had the right sign. So rev-vdW-DF2 missed our pass mark (0.2 eV and 25%, with differences under 50% off and 85% right in sign). Trends between faces are barely tested. No measured case had a halogen, a precursor or a large ligand, or was on Mo or a compound."], "this_network": {"fragments": 74, "steps": {"with a saddle": 92, "with an estimated top": 1}, "layers": 8}, "how_steps_are_given": "Each functional's list is the reaction energy and the barrier (electronic, in eV), and log10 of the rate constant per second at 200, 300 and 400 °C. All are for the bare face, and count from reactants that lie apart, so crowding changes them. A rate is the constant times each reactant's coverage, and a landing's is for one site at its dose's pressure. The bonds and the prefactor are rev-vdW-DF2's, and the prefactor goes with the electronic barrier at 300 °C. The lists of fastest steps rank only scissions, chosen transfers and desorption, and not additions or most other reverse steps, which may be faster.", "cycle": {"simulation": "rev-vdW-DF2's at 400 °C", "outcome": "self-limited growth", "its last cycle's balance for each Ir atom, to two figures, without traces but with side reactions, which an endless supply of gas can make huge": "Ir(MeCp)(cod)(g) + 18 H2(g) → Ir(s) + 0.14 C2H4(g) + 0.07 C2H2(g) + 13 CH4(g)", "route": "One closed route along that cycle's net flows, for one unit of Ir. Others run beside it, so its net reaction needn't be the balance.", "net": {"reaction": "Ir(MeCp)(cod)(g) + 37/2 H2(g) → Ir(s) + 14 CH4(g)", "electronic energy, and free energy at 200, 300 and 400 °C with each gas at 1 bar, in eV": {"rev-vdW-DF2": [-14.79, -10.08, -9.65, -9.15], "r²SCAN+rVV10": [-16.59, -11.88, -11.45, -10.95], "optB88-vdW": [-14.78, -10.07, -9.64, -9.14], "RPBE": [-16.85, -12.14, -11.71, -11.22]}, "agreement": "The functionals agree on the sign at 300 °C, where they differ by up to 2.07 eV, or 20% of its mean size.", "by_other_methods": {"about": "Enthalpy at 298 K, partly from measurement. The gases and the solid's free atoms are in each method, in Gaussians, with rev-vdW-DF2's vibrations. The atoms condense by their elements' measured enthalpies of sublimation (CRC Handbook, 2000), and a compound forms from its elements in rev-vdW-DF2. It has no spin–orbit coupling, whose lowering of a heavy atom would put deposition further downhill. No rate or simulation uses it. Against the tabulated enthalpies of 12 reductions of gaseous halides and oxides by H₂, the mean absolute error was 0.46 eV (20% of the mean size) in ωB97M-V, 0.55 (23%) in ωB97M(2) and 0.35 (15%) in CCSD(T). So ωB97M-V missed our pass mark (0.5 eV and 15%). On the 26 reactions by which the slabs' methods were checked, the mean absolute error was 0.72 eV (21% of the mean size) in ωB97M-V, 0.85 (25%) in ωB97M(2) and 0.32 (9.4%) in CCSD(T). On the 3 that burn ligands, the mean absolute error was 1.68 eV (2.7% of the mean size) in ωB97M-V, 1.68 (2.7%) in ωB97M(2) and 0.32 (2.1%) in CCSD(T) (on the 1 that gave a value). No scored case had Rh or Ir.", "enthalpy_at_25_°C_eV": {"CCSD(T)": -12.64, "ωB97M-V": -13.34, "ωB97M(2)": -12.47}}}, "doses": [{"dose": "Ir(MeCp)(cod)", "sum": "Ir(MeCp)(cod)(g) → Ir(s) + 5/2 CCHCHCC* + 1/2 CHCHC* + 13/2 H2(g)", "steps": [{"step": "Ir(MeCp)(cod)(g) → Ir(MeCp)(cod)*", "rev-vdW-DF2": [-4.37, 0.0, 3.6, 3.6, 3.5], "r²SCAN+rVV10": [-5.07, 0.0, 3.6, 3.6, 3.5], "optB88-vdW": [-4.25, 0.0, 3.6, 3.6, 3.5], "RPBE": [-1.13, 0.0, 3.6, 3.6, 3.5]}, {"step": "Ir(MeCp)(cod)* → Ir(cyclo[CCH2CH2CHCHCH2CH2CH])(MeCp)* + H*", "rev-vdW-DF2": [-1.44, 0.33, 10.6, 11.1, 11.4], "r²SCAN+rVV10": [-1.69, 0.28, 11.2, 11.5, 11.8], "optB88-vdW": [-1.32, 0.44, 9.5, 10.1, 10.6], "RPBE": [-1.44, 0.38, 10.1, 10.6, 11.0], "bonds_at_the_saddle": "C–H 1.40 Å", "log10_prefactor": 14.0}, {"step": "Ir(cyclo[CCH2CH2CHCHCH2CH2CH])(MeCp)* → Ir(MeCp)* + cyclo[CCH2CH2CHCHCH2CH2CH]*", "rev-vdW-DF2": [-0.39, 0.05, 12.3, 12.4, 12.4], "r²SCAN+rVV10": [-0.48, 0.05, 12.3, 12.3, 12.4], "optB88-vdW": [-0.41, 0.05, 12.2, 12.3, 12.4], "RPBE": [-0.9, 0.04, 12.4, 12.5, 12.5], "bonds_at_the_saddle": "Ir–C 2.52 Å", "log10_prefactor": 12.8}, {"step": "cyclo[CCH2CH2CHCHCH2CH2CH]* → cyclo[CCH2CH2CCHCH2CH2CH]* + H*", "rev-vdW-DF2": [-0.38, 0.25, 11.1, 11.4, 11.6], "r²SCAN+rVV10": [-0.35, 0.33, 10.2, 10.7, 11.0], "optB88-vdW": [-0.34, 0.3, 10.6, 11.0, 11.3], "RPBE": [-0.25, 0.38, 9.7, 10.2, 10.6], "bonds_at_the_saddle": "C–H 1.55 Å", "log10_prefactor": 13.6}, {"step": "cyclo[CCH2CH2CCHCH2CH2CH]* → cyclo[CCCH2CH2CCHCH2CH2]* + H*", "rev-vdW-DF2": [-0.88, 0.03, 13.0, 13.1, 13.1], "r²SCAN+rVV10": [-1.05, 0.0, 13.0, 13.1, 13.1], "optB88-vdW": [-0.81, 0.1, 12.6, 12.7, 12.7], "RPBE": [-0.87, 0.04, 13.0, 13.1, 13.1], "bonds_at_the_saddle": "C–H 1.32 Å", "log10_prefactor": 13.3}, {"step": "cyclo[CCCH2CH2CCHCH2CH2]* → cyclo[CCCH2CH2CHCCH2CH]* + H*", "rev-vdW-DF2": [-0.27, 0.73, 6.5, 7.6, 8.5], "r²SCAN+rVV10": [-0.33, 0.73, 6.5, 7.7, 8.5], "optB88-vdW": [-0.19, 0.83, 5.4, 6.8, 7.7], "RPBE": [-0.15, 0.87, 5.1, 6.5, 7.5], "bonds_at_the_saddle": "C–H 1.57 Å", "log10_prefactor": 14.1}, {"step": "cyclo[CCCH2CH2CHCCH2CH]* → CCH2CH2CHCCH2CHC*", "rev-vdW-DF2": [-0.14, 0.92, 3.9, 5.6, 6.7], "r²SCAN+rVV10": [-0.28, 0.89, 4.2, 5.8, 6.9], "optB88-vdW": [-0.09, 0.93, 3.8, 5.4, 6.6], "RPBE": [-0.01, 0.87, 4.4, 6.0, 7.1], "bonds_at_the_saddle": "C–C 1.93 Å", "log10_prefactor": 13.6}, {"step": "CCH2CH2CHCCH2CHC* → CCH2CH2CCCH2CHC* + H*", "rev-vdW-DF2": [-0.63, 0.95, 4.4, 5.9, 7.0], "r²SCAN+rVV10": [-0.73, 0.95, 4.4, 5.9, 7.0], "optB88-vdW": [-0.57, 1.18, 2.0, 4.0, 5.3], "RPBE": [-0.8, 1.49, -1.3, 1.2, 2.9], "bonds_at_the_saddle": "C–H 1.43 Å", "log10_prefactor": 14.3}, {"step": "CCH2CH2CCCH2CHC* → CCH2CH2C* + CCH2CHC*", "rev-vdW-DF2": [-0.3, 1.37, -1.0, 1.4, 3.2], "r²SCAN+rVV10": [-0.43, 1.38, -1.2, 1.3, 3.0], "optB88-vdW": [-0.28, 1.46, -2.0, 0.6, 2.4], "RPBE": [0.0, 1.69, -4.4, -1.4, 0.7], "bonds_at_the_saddle": "C–C 1.83 Å", "log10_prefactor": 13.4}, {"step": "Ir(MeCp)* → Ir(cyclo[C(CH2)CHCHCHCH])* + H*", "rev-vdW-DF2": [-0.97, 0.59, 7.3, 8.2, 8.8], "r²SCAN+rVV10": [-1.11, 0.53, 7.9, 8.6, 9.2], "optB88-vdW": [-0.8, 0.7, 6.1, 7.2, 7.9], "RPBE": [-0.55, 0.72, 5.9, 7.0, 7.8], "bonds_at_the_saddle": "C–H 1.41 Å", "log10_prefactor": 13.3}, {"step": "Ir(cyclo[C(CH2)CHCHCHCH])* → Ir* + cyclo[C(CH2)CHCHCHCH]*", "rev-vdW-DF2": [0.44, 1.07, 2.3, 4.2, 5.6], "r²SCAN+rVV10": [0.45, 1.15, 1.6, 3.6, 5.0], "optB88-vdW": [0.39, 1.08, 2.2, 4.1, 5.5], "RPBE": [0.45, 1.22, 0.8, 3.0, 4.5], "bonds_at_the_saddle": "Ir–C 2.22 Å", "log10_prefactor": 13.7}, {"step": "cyclo[C(CH2)CHCHCHCH]* → cyclo[C(CH)CHCHCHCH]* + H*", "rev-vdW-DF2": [0.14, 0.82, 5.6, 6.8, 7.7], "r²SCAN+rVV10": [0.05, 0.83, 5.5, 6.7, 7.7], "optB88-vdW": [0.23, 0.95, 4.2, 5.7, 6.8], "RPBE": [0.29, 0.91, 4.6, 6.0, 7.0], "bonds_at_the_saddle": "C–H 1.53 Å", "log10_prefactor": 14.0}, {"step": "cyclo[C(CH)CHCHCHCH]* → cyclo[C(C)CHCHCHCH]* + H*", "rev-vdW-DF2": [-0.51, 0.39, 10.3, 10.8, 11.2], "r²SCAN+rVV10": [-0.62, 0.35, 10.8, 11.2, 11.5], "optB88-vdW": [-0.39, 0.5, 9.1, 9.8, 10.4], "RPBE": [-0.47, 0.35, 10.8, 11.2, 11.5], "bonds_at_the_saddle": "C–H 1.46 Å", "log10_prefactor": 14.3}, {"step": "cyclo[C(C)CHCHCHCH]* → cyclo[C(C)CCHCHCH]* + H*", "rev-vdW-DF2": [-0.04, 0.87, 4.8, 6.3, 7.3], "r²SCAN+rVV10": [-0.24, 0.75, 6.1, 7.4, 8.2], "optB88-vdW": [0.0, 0.93, 4.2, 5.8, 6.9], "RPBE": [-0.03, 0.92, 4.4, 5.9, 7.0], "bonds_at_the_saddle": "C–H 1.42 Å", "log10_prefactor": 14.0}, {"step": "cyclo[C(C)CCHCHCH]* → CCHCHCHCC*", "rev-vdW-DF2": [0.02, 1.22, 1.4, 3.5, 5.0], "r²SCAN+rVV10": [0.06, 1.24, 1.2, 3.3, 4.9], "optB88-vdW": [0.12, 1.37, -0.2, 2.2, 3.9], "RPBE": [0.21, 1.53, -1.9, 0.8, 2.7], "bonds_at_the_saddle": "C–C 2.03 Å", "log10_prefactor": 14.3}, {"step": "CCHCHCHCC* → CCHCHCHC* + C*", "rev-vdW-DF2": [-0.17, 0.95, 4.1, 5.8, 7.1], "r²SCAN+rVV10": [-0.2, 1.05, 3.0, 4.9, 6.3], "optB88-vdW": [-0.22, 0.74, 6.4, 7.7, 8.7], "RPBE": [-0.15, 0.5, 8.9, 9.8, 10.5], "bonds_at_the_saddle": "C–C 2.07 Å", "log10_prefactor": 14.2}, {"step": "CCHCHCHC* → CCHCHCC* + H*", "rev-vdW-DF2": [-0.01, 0.83, 5.9, 7.2, 8.1], "r²SCAN+rVV10": [-0.2, 0.75, 6.8, 7.9, 8.8], "optB88-vdW": [0.1, 0.96, 4.5, 6.0, 7.1], "RPBE": [-0.12, 0.91, 5.0, 6.5, 7.5], "bonds_at_the_saddle": "C–H 1.61 Å", "log10_prefactor": 14.5}, {"step": "CCH2CH2C* → CCH2CHC* + H*", "rev-vdW-DF2": [-0.06, 0.94, 4.4, 6.0, 7.0], "r²SCAN+rVV10": [-0.15, 0.89, 4.9, 6.4, 7.4], "optB88-vdW": [0.01, 1.06, 3.1, 4.9, 6.1], "RPBE": [-0.04, 1.08, 2.9, 4.7, 6.0], "bonds_at_the_saddle": "C–H 1.42 Å", "log10_prefactor": 14.2}, {"step": "CCH2CHC* → CCHCHC* + H*", "times": "2", "rev-vdW-DF2": [-0.28, 0.95, 4.3, 5.8, 6.9], "r²SCAN+rVV10": [-0.36, 0.94, 4.4, 5.9, 7.0], "optB88-vdW": [-0.15, 1.11, 2.6, 4.4, 5.7], "RPBE": [-0.19, 1.2, 1.7, 3.6, 5.0], "bonds_at_the_saddle": "C–H 1.52 Å", "log10_prefactor": 14.2}, {"step": "CCHCHC* → CHCHC* + C*", "times": "1/2", "rev-vdW-DF2": [-0.35, 1.17, 1.0, 3.1, 4.6], "r²SCAN+rVV10": [-0.51, 1.11, 1.6, 3.6, 5.0], "optB88-vdW": [-0.35, 1.21, 0.6, 2.8, 4.3], "RPBE": [-0.3, 1.25, 0.2, 2.4, 4.0], "bonds_at_the_saddle": "C–C 1.73 Å", "log10_prefactor": 13.4}, {"step": "CCHCHC* + C* → CCHCHCC*", "times": "3/2", "rev-vdW-DF2": [0.04, 1.32, -0.5, 1.9, 3.7], "r²SCAN+rVV10": [0.12, 1.47, -2.1, 0.6, 2.5], "optB88-vdW": [0.05, 1.19, 0.8, 3.0, 4.6], "RPBE": [0.05, 1.17, 1.1, 3.3, 4.8], "bonds_at_the_saddle": "C–C 2.39 Å", "log10_prefactor": 13.5}, {"step": "2 H* → H2*, with no saddle by assumption", "times": "13/2", "note": "Many starts of H2* fell apart as they relaxed on the learned potential PET-MAD, so the simulation lets it split and rejoin with no saddle, beside any path that has one. DFT didn't test that.", "reaction_energy_eV": {"rev-vdW-DF2": 1.48, "r²SCAN+rVV10": 1.76, "optB88-vdW": 1.35, "RPBE": 1.31}}, {"step": "H2* → H2(g)", "times": "13/2", "rev-vdW-DF2": [0.06, 0.06, 11.6, 11.6, 11.5], "r²SCAN+rVV10": [0.07, 0.07, 11.5, 11.5, 11.4], "optB88-vdW": [0.07, 0.07, 11.4, 11.4, 11.4], "RPBE": [-0.02, 0.0, 12.4, 12.2, 12.1], "log10_prefactor": 12.1}, {"step": "Ir* → Ir(s)", "reaction_energy_eV": {"rev-vdW-DF2": -0.52, "r²SCAN+rVV10": -0.51, "optB88-vdW": -0.49, "RPBE": -0.47}}]}, {"dose": "H2", "sum": "5/2 CCHCHCC* + 1/2 CHCHC* + 25 H2(g) → 14 CH4(g)", "steps": [{"step": "CCHCHCC* → CCHCHC* + C*", "times": "5/2", "rev-vdW-DF2": [-0.04, 1.28, 0.4, 2.7, 4.4], "r²SCAN+rVV10": [-0.12, 1.35, -0.3, 2.1, 3.8], "optB88-vdW": [-0.05, 1.14, 1.9, 4.0, 5.4], "RPBE": [-0.05, 1.12, 2.1, 4.1, 5.5], "bonds_at_the_saddle": "C–C 2.39 Å", "log10_prefactor": 14.0}, {"step": "CCHCHC* → CHCHC* + C*", "times": "5/2", "values": "as above"}, {"step": "CHCHC* → CHC* + CH*", "times": "3", "rev-vdW-DF2": [-0.16, 1.4, -1.1, 1.4, 3.2], "r²SCAN+rVV10": [-0.22, 1.37, -0.8, 1.6, 3.4], "optB88-vdW": [-0.1, 1.43, -1.5, 1.1, 2.9], "RPBE": [-0.15, 1.45, -1.6, 1.0, 2.8], "bonds_at_the_saddle": "C–C 2.07 Å", "log10_prefactor": 13.7}, {"step": "H2(g) → H2*", "times": "25", "rev-vdW-DF2": [-0.06, 0.0, 5.8, 5.7, 5.7], "r²SCAN+rVV10": [-0.07, 0.0, 5.8, 5.7, 5.7], "optB88-vdW": [-0.07, 0.0, 5.8, 5.7, 5.7], "RPBE": [0.02, 0.02, 5.8, 5.7, 5.7]}, {"step": "CHC* → CH* + C*", "times": "3", "rev-vdW-DF2": [0.23, 1.35, -0.8, 1.7, 3.4], "r²SCAN+rVV10": [0.16, 1.33, -0.7, 1.8, 3.5], "optB88-vdW": [0.19, 1.31, -0.4, 1.9, 3.6], "RPBE": [0.15, 1.32, -0.5, 1.9, 3.6], "bonds_at_the_saddle": "C–C 2.28 Å", "log10_prefactor": 13.5}, {"step": "H2* → 2 H*, with no saddle by assumption", "times": "25", "note": "Many starts of H2* fell apart as they relaxed on the learned potential PET-MAD, so the simulation lets it split and rejoin with no saddle, beside any path that has one. DFT didn't test that.", "reaction_energy_eV": {"rev-vdW-DF2": -1.48, "r²SCAN+rVV10": -1.76, "optB88-vdW": -1.35, "RPBE": -1.31}}, {"step": "C* + H* → CH*", "times": "8", "rev-vdW-DF2": [-0.05, 0.89, 3.9, 5.6, 6.7], "r²SCAN+rVV10": [0.08, 0.97, 3.1, 4.9, 6.1], "optB88-vdW": [-0.09, 0.9, 3.8, 5.5, 6.7], "RPBE": [-0.12, 0.87, 4.1, 5.7, 6.9], "bonds_at_the_saddle": "C–H 1.51 Å", "log10_prefactor": 13.4}, {"step": "CH* + H* → CH2*", "times": "14", "rev-vdW-DF2": [0.4, 0.89, 3.4, 5.1, 6.3], "r²SCAN+rVV10": [0.51, 0.98, 2.4, 4.3, 5.6], "optB88-vdW": [0.3, 0.86, 3.6, 5.3, 6.5], "RPBE": [0.27, 0.84, 3.9, 5.5, 6.7], "bonds_at_the_saddle": "C–H 1.22 Å", "log10_prefactor": 12.9}, {"step": "CH2* + H* → CH3*", "times": "14", "rev-vdW-DF2": [0.44, 0.6, 6.7, 7.8, 8.7], "r²SCAN+rVV10": [0.48, 0.63, 6.3, 7.6, 8.4], "optB88-vdW": [0.43, 0.6, 6.6, 7.8, 8.6], "RPBE": [0.4, 0.57, 6.9, 8.1, 8.8], "bonds_at_the_saddle": "C–H 1.57 Å", "log10_prefactor": 13.1}, {"step": "CH3* + H* → CH4*", "times": "14", "rev-vdW-DF2": [0.8, 1.03, 2.4, 4.4, 5.9], "r²SCAN+rVV10": [0.94, 1.16, 1.0, 3.3, 4.9], "optB88-vdW": [0.68, 0.98, 2.9, 4.8, 6.2], "RPBE": [0.62, 0.93, 3.4, 5.3, 6.6], "bonds_at_the_saddle": "C–H 1.43 Å", "log10_prefactor": 13.5}, {"step": "CH4* → CH4(g)", "times": "14", "rev-vdW-DF2": [0.22, 0.22, 11.6, 11.9, 12.0], "r²SCAN+rVV10": [0.36, 0.36, 10.1, 10.6, 11.0], "optB88-vdW": [0.22, 0.22, 11.6, 11.9, 12.0], "RPBE": [-0.17, 0.0, 13.0, 13.1, 13.1], "log10_prefactor": 13.8}]}]}, "competing_reactions": {"fastest_steps_of_each_reactant_and_ligand": {"Ir(MeCp)(cod)*": [{"step": "Ir(MeCp)(cod)* → Ir(cyclo[CCH2CH2CHCHCH2CH2CH])(MeCp)* + H*", "values": "as above"}, {"step": "Ir(MeCp)(cod)* → Ir(cod)* + (MeCp)*", "rev-vdW-DF2": [-1.59, 0.29, 10.1, 10.6, 11.0], "r²SCAN+rVV10": [-1.69, 0.26, 10.5, 10.9, 11.2], "optB88-vdW": [-1.6, 0.37, 9.3, 9.9, 10.4], "RPBE": [-2.12, 0.3, 10.1, 10.6, 10.9], "bonds_at_the_saddle": "Ir–C 2.56 Å", "log10_prefactor": 13.2}, {"step": "Ir(MeCp)(cod)* → Ir(cyclo[C(CH2)CHCHCHCH])(cod)* + H*", "rev-vdW-DF2": [-1.01, 0.5, 8.8, 9.5, 10.0], "r²SCAN+rVV10": [-1.21, 0.44, 9.3, 9.9, 10.4], "optB88-vdW": [-0.88, 0.66, 7.0, 8.0, 8.7], "RPBE": [-0.77, 0.62, 7.5, 8.4, 9.1], "bonds_at_the_saddle": "C–H 1.44 Å", "log10_prefactor": 13.8}, {"step": "Ir(MeCp)(cod)* → Ir(MeCp)(cod)(g)", "rev-vdW-DF2": [4.37, 4.37, -27.1, -18.9, -13.2], "r²SCAN+rVV10": [5.07, 5.07, -34.6, -25.1, -18.4], "optB88-vdW": [4.25, 4.25, -25.8, -17.8, -12.2], "RPBE": [1.13, 1.13, 7.4, 9.6, 11.1], "log10_prefactor": 19.5}], "H2*": [{"step": "H2* → H2(g)", "values": "as above"}, {"step": "H2* → 2 H*", "rev-vdW-DF2": [-1.48, 0.1, 10.3, 10.5, 10.6], "r²SCAN+rVV10": [-1.76, 0.04, 11.0, 11.0, 11.1], "optB88-vdW": [-1.35, 0.12, 10.1, 10.3, 10.5], "RPBE": [-1.31, 0.23, 9.0, 9.4, 9.6], "bonds_at_the_saddle": "H–H 0.77 Å", "log10_prefactor": 11.4}], "(MeCp)*": [{"step": "(MeCp)* → cyclo[C(CH2)CHCHCHCH]* + H*", "rev-vdW-DF2": [-0.5, 0.65, 7.9, 8.9, 9.7], "r²SCAN+rVV10": [-0.65, 0.67, 7.7, 8.7, 9.5], "optB88-vdW": [-0.44, 0.6, 8.5, 9.4, 10.1], "RPBE": [-0.28, 0.65, 7.9, 8.9, 9.6], "bonds_at_the_saddle": "C–H 2.47 Å", "log10_prefactor": 14.6}], "cod*": [{"step": "cod* → cyclo[CCH2CH2CHCHCH2CH2CH]* + H*", "rev-vdW-DF2": [-0.42, 0.41, 9.7, 10.2, 10.5], "r²SCAN+rVV10": [-0.59, 0.38, 10.0, 10.5, 10.8], "optB88-vdW": [-0.26, 0.58, 7.8, 8.7, 9.2], "RPBE": [-0.3, 0.65, 7.2, 8.1, 8.8], "bonds_at_the_saddle": "C–H 1.49 Å", "log10_prefactor": 13.8}, {"step": "cod* → cod(g)", "rev-vdW-DF2": [3.26, 3.26, -15.5, -9.5, -5.4], "r²SCAN+rVV10": [3.78, 3.78, -21.0, -14.1, -9.3], "optB88-vdW": [3.17, 3.17, -14.5, -8.7, -4.7], "RPBE": [1.5, 1.5, 3.3, 5.9, 7.8], "log10_prefactor": 19.1}]}, "the_precursor_alone": {"about": "One dose and purge of the precursor on the clean face at 400 °C, in rev-vdW-DF2's simulation.", "gases_given_off_less_taken_up_per_nm2": {"H2(g)": 8.5, "Ir(MeCp)(cod)(g)": -1.4, "C2H2(g)": 0.096}, "left_on_each_nm2": {"CCHCHCC*": 3.0, "CHCHC*": 1.1, "CCH2CH2CCCH2CHC*": 0.075}, "one_of_its_routes": "Ir(MeCp)(cod)(g) → Ir(s) + 5/2 CCHCHCC* + 1/2 CHCHC* + 13/2 H2(g)", "steps": [{"step": "Ir(MeCp)(cod)(g) → Ir(MeCp)(cod)*", "values": "as above"}, {"step": "Ir(MeCp)(cod)* → Ir(cyclo[CCH2CH2CHCHCH2CH2CH])(MeCp)* + H*", "values": "as above"}, {"step": "Ir(cyclo[CCH2CH2CHCHCH2CH2CH])(MeCp)* → Ir(MeCp)* + cyclo[CCH2CH2CHCHCH2CH2CH]*", "values": "as above"}, {"step": "cyclo[CCH2CH2CHCHCH2CH2CH]* → cyclo[CCH2CH2CCHCH2CH2CH]* + H*", "values": "as above"}, {"step": "cyclo[CCH2CH2CCHCH2CH2CH]* → cyclo[CCCH2CH2CCHCH2CH2]* + H*", "values": "as above"}, {"step": "cyclo[CCCH2CH2CCHCH2CH2]* → cyclo[CCCH2CH2CHCCH2CH]* + H*", "values": "as above"}, {"step": "cyclo[CCCH2CH2CHCCH2CH]* → CCH2CH2CHCCH2CHC*", "values": "as above"}, {"step": "CCH2CH2CHCCH2CHC* → CCH2CH2CCCH2CHC* + H*", "values": "as above"}, {"step": "CCH2CH2CCCH2CHC* → CCH2CH2C* + CCH2CHC*", "values": "as above"}, {"step": "Ir(MeCp)* → Ir(cyclo[C(CH2)CHCHCHCH])* + H*", "values": "as above"}, {"step": "Ir(cyclo[C(CH2)CHCHCHCH])* → Ir* + cyclo[C(CH2)CHCHCHCH]*", "values": "as above"}, {"step": "cyclo[C(CH2)CHCHCHCH]* → cyclo[C(CH)CHCHCHCH]* + H*", "values": "as above"}, {"step": "cyclo[C(CH)CHCHCHCH]* → cyclo[C(C)CHCHCHCH]* + H*", "values": "as above"}, {"step": "cyclo[C(C)CHCHCHCH]* → cyclo[C(C)CCHCHCH]* + H*", "values": "as above"}, {"step": "cyclo[C(C)CCHCHCH]* → CCHCHCHCC*", "values": "as above"}, {"step": "CCHCHCHCC* → CCHCHCHC* + C*", "values": "as above"}, {"step": "CCHCHCHC* → CCHCHCC* + H*", "values": "as above"}, {"step": "CCH2CH2C* → CCH2CHC* + H*", "values": "as above"}, {"step": "CCH2CHC* → CCHCHC* + H*", "times": "2", "values": "as above"}, {"step": "CCHCHC* → CHCHC* + C*", "times": "1/2", "values": "as above"}, {"step": "CCHCHC* + C* → CCHCHCC*", "times": "3/2", "values": "as above"}, {"step": "2 H* → H2*, with no saddle by assumption", "times": "13/2", "values": "as above"}, {"step": "H2* → H2(g)", "times": "13/2", "values": "as above"}, {"step": "Ir* → Ir(s)", "values": "as above"}]}, "by_thermodynamics": {"about": "Each reactant's most favourable overall reaction by itself or with the film, whatever its rate, among the calculated solids and this network's gases, by rev-vdW-DF2's free energy at 300 °C.", "Ir(MeCp)(cod)": {"reaction": "Ir(MeCp)(cod)(g) → Ir(s) + 37/4 C(s) + 19/4 CH4(g)", "electronic energy, and free energy at 200, 300 and 400 °C with each gas at 1 bar, in eV": {"rev-vdW-DF2": [-5.68, -8.34, -8.84, -9.31], "r²SCAN+rVV10": [-5.86, -8.53, -9.02, -9.5], "optB88-vdW": [-5.87, -8.53, -9.03, -9.5], "RPBE": [-5.0, -7.67, -8.16, -8.64]}, "agreement": "The functionals agree on the sign at 300 °C, where they differ by up to 0.87 eV, or 10% of its mean size."}, "H2": "none"}, "decomposition_in_the_gas": {"method": "Single points in Gaussian bases in our DFT code, on PBE0-D3(BJ) structures, for the single steps that a search with the learned potential OrbMol-v2 found likeliest. Saddles have transition-state theory's rates, and bonds that break without one a ceiling, from rejoining at every collision. The rates are for 10 Pa of the vapour in 100 Pa of N2, and are forward ones alone, so less is lost where the products rejoin. Surfaces, chains and routes of several steps aren't counted, and can be far faster. Against 5 measured rates of silanes' and aluminium alkyls' eliminations at high pressure, the rates were off by a mean factor of 18.1 in ωB97M-V, 19.8 in PBE0-D3(BJ) and 86.0 in r²SCAN-D4. As free-energy barriers, in ωB97M-V, 8 differences between them of over 0.2 eV (0.68 on average) were 29% off, and 100% had the right sign. So ωB97M-V missed our pass mark (tenfold, with differences under 50% off and 85% right in sign). No transition metal's rate was checked, nor the slowing at low pressure. These rates aren't in the simulation.", "Ir(MeCp)(cod)": {"fastest_at_400_°C": "Ir(MeCp)(cod) → Ir(cyclo[CH2CH2CHCHCH2CHCHCH])(MeCp) + H", "doubts": ["A cyclic diene can pass its hydrogens to the metal and on to another ligand, or lose them as H2, in several steps, which the total lacks."], "log10 of a ceiling on the calculated channels' forward rate per second at 200, 300 and 400 °C": {"ωB97M-V": [-23.8, -17.2, -12.4], "PBE0-D3(BJ)": [-21.4, -15.3, -10.9], "r²SCAN-D4": [-20.0, -14.2, -10.0], "ωB97M(2)": [-23.6, -16.8, -12.2]}}, "H2": {"fastest_at_400_°C": "H2 → 2 H", "log10 of a ceiling on the calculated channels' forward rate per second at 200, 300 and 400 °C": {"ωB97M-V": [-39.8, -31.6, -25.8], "PBE0-D3(BJ)": [-38.0, -30.1, -24.5], "r²SCAN-D4": [-39.4, -31.3, -25.6], "ωB97M(2)": [-39.8, -31.6, -25.8], "CCSD(T)": [-40.2, -31.9, -26.1]}}}}, "simulated_growth": {"about": "Simulated every 25 °C. Growth is the metal's atoms a nm² in the last cycle, and counts from 0.15. It's unlimited, as in chemical vapour deposition, if it's over 30 or if a dose of the precursor by itself still deposits over a quarter as much after 200 to 1,900 s of it, on the shared steps, which lack any traps or routes that this cycle's add. That deposit may then still be changing, by tenfold or more. What one reactant deposits otherwise is named at about that share, and etching is a net loss of the metal. Such rates assume an endless supply of gas. Self-limited growth needn't be saturated, since the cycle may clear the residues that stop a reactant by itself. A window is where growth is self-limited, the metal's share of the deposit is within 9 at.% of the film's, the precursor doesn't go on depositing with its residues, and no foreign solid is named. One is named only if it's favoured at the end of every dose (in unlimited growth, of the precursor's), among the elements and the incomplete set of compounds, nearly all binary, that were calculated. The face also has to hold over one atom a nm² of each of its foreign elements, even if only in whole ligands, so a solid may be favoured within a window too. Of several, the one that gains most for each of its atoms is named, though another may be more stable. Where the cycles swing, and no solid passes that test in all of them, one that passes it in over half of them is named. All four functionals put every checked deposition from a halide, a carbonyl or RuO4 too far uphill, by about half of its enthalpy's mean size, so a lack of growth, or etching, may be false even where they agree.", "doubt": "In the model all sites are alike, and each fragment and top has the best place that was found, so on this face every site can act as the step's edge, and the terraces have no paths of their own. As the precursor lands, a ligand already lets go of much of its hold on the metal, so its binding includes that, and its first barriers aren't those of the whole molecule. Whether a search finds such a form is partly chance, and can make similar precursors' binding differ by over 2 eV. The precursor's carbon has no sink in the model's main runs, so any that stays shuts the face, and limits the growth by assumption. A lack of deposition by the precursor alone, or a window's upper end, is therefore no sign that it's stable. In the other limit, if its carbon can also become graphite with no barrier, which may be too easy, the precursor alone first goes on depositing at 375 °C in rev-vdW-DF2. Only bare C atoms and chains become graphite, so any other fragments can jam the face, and delay that by over 100 K. At 350 to 375 °C in rev-vdW-DF2; 400 to 425 °C in r²SCAN+rVV10; 325 to 350 °C in optB88-vdW the cycles don't settle, but swing, and their mean is given. Such swings need the model's uniform layer, and may not be real. Whether rev-vdW-DF2 has a window rests on which adsorbates are assumed to crowd each other.", "rev-vdW-DF2": {"outcomes": {"50 to 350 °C": "no growth of Ir, with solid C favoured", "375 °C": "self-limited growth, with solid C favoured", "400 to 650 °C": "self-limited growth"}, "°C": [100, 150, 200, 250, 300, 350, 400], "Ir in a cycle": [0, 0, 0, 0, 0, 0.034, 1.4], "Ir from the precursor alone, with no sink for its carbon": [0, 0, 0, 0, 0, 0, 0], "Ir from the precursor alone, if its residues can form solids, and its carbon graphite, with no barrier": [0, 0, 0, 0, 0.0077, 0, 2.0], "where_the_layer_swings_from_cycle_to_cycle_so_that_the_last_ones'_mean_is_given": "350 to 375 °C", "C left in broken ligands by its first dose": [20, 23, 22, 21, 20, 20, 19], "at_350_°C_where_the_cycles_give_no_growth": {"left_on_each_nm2": {"CCHCHCC*": 2.8, "CHCHC*": 1.2, "CCH2CH2CCCH2CHC*": 0.11}}}, "r²SCAN+rVV10": {"outcomes": {"50 to 75 °C": "no growth of Ir, with solid C favoured", "100 °C": "no growth of Ir", "125 to 400 °C": "no growth of Ir, with solid C favoured", "425 to 650 °C": "self-limited growth"}, "°C": [100, 150, 200, 250, 300, 350, 400], "Ir in a cycle": [0, 0, 0, 0, 0, 0, 0.045], "Ir from the precursor alone, with no sink for its carbon": [0.0082, 0, 0, 0, 0, 0, 0], "Ir from the precursor alone, if its residues can form solids, and its carbon graphite, with no barrier": [0.0092, 0, 0, 0, 0, 0.0057, 1.8], "where_the_layer_swings_from_cycle_to_cycle_so_that_the_last_ones'_mean_is_given": "400 to 425 °C", "C left in broken ligands by its first dose": [19, 22, 22, 22, 21, 20, 19], "at_400_°C_where_the_cycles_give_no_growth": {"left_on_each_nm2": {"CCHCHCC*": 2.8, "CHCHC*": 1.3, "CCH2CH2CCCH2CHC*": 0.082, "H*": 0.065}}}, "optB88-vdW": {"outcomes": {"50 to 100 °C": "no growth of Ir", "125 to 325 °C": "no growth of Ir, with solid C favoured", "350 °C": "self-limited growth, with solid C favoured", "375 to 650 °C": "self-limited growth"}, "°C": [100, 150, 200, 250, 300, 350, 400], "Ir in a cycle": [0, 0, 0, 0, 0, 0.56, 1.4], "Ir from the precursor alone, with no sink for its carbon": [0, 0, 0, 0.0076, 0, 0, 0], "Ir from the precursor alone, if its residues can form solids, and its carbon graphite, with no barrier": [0, 0, 0, 0.0082, 0, 0, 2.0], "where_the_layer_swings_from_cycle_to_cycle_so_that_the_last_ones'_mean_is_given": "325 to 350 °C", "C left in broken ligands by its first dose": [20, 23, 22, 22, 21, 20, 20], "at_325_°C_where_the_cycles_give_no_growth": {"left_on_each_nm2": {"CHCHC*": 2.8, "CCHCHCC*": 1.6, "CCH2CH2CCCH2CHC*": 0.17}}}, "RPBE": {"outcomes": {"50 to 225 °C": "no growth of Ir", "250 to 650 °C": "self-limited growth"}, "°C": [100, 150, 200, 250, 300, 350, 400], "Ir in a cycle": [0.0051, 0, 0, 0.28, 0.83, 0.72, 0.58], "Ir from the precursor alone, with no sink for its carbon": [0.0059, 0, 0, 0, 0, 0, 0], "Ir from the precursor alone, if its residues can form solids, and its carbon graphite, with no barrier": [0.0059, 0, 0.0063, 0.12, 1.1, 5.1, 33], "C left in broken ligands by its first dose": [14, 13, 13, 12, 12, 10, 8.1], "at_225_°C_where_the_cycles_give_no_growth": {"left_on_each_nm2": {"CHCHC*": 1.0, "Ir(cyclo[CCH2CH2CHCHCH2CH2CH])*": 0.99, "CCH2CH2CCCH2CHC*": 0.3, "C2*": 0.12}}}, "rev-vdW-DF2, if every adsorbate crowds every other": {"50 °C": "no growth of Ir, with solid C favoured", "75 °C": "no growth of Ir", "100 to 325 °C": "no growth of Ir, with solid C favoured", "350 to 500 °C": "self-limited growth, with solid C favoured", "525 to 650 °C": "self-limited growth"}}, "one_simulated_cycle": {"about": "Cycle 3 of rev-vdW-DF2's simulation at 400 °C, on each nm². Only the largest amounts are given.", "doses": [{"dose": "Ir(MeCp)(cod)", "gases_given_off_less_taken_up": {"H2(g)": 8.5, "Ir(MeCp)(cod)(g)": -1.4, "C2H2(g)": 0.096}, "left_after_its_purge": {"CCHCHCC*": 3.0, "CHCHC*": 1.1, "CCH2CH2CCCH2CHC*": 0.075}}, {"dose": "H2", "gases_given_off_less_taken_up": {"H2(g)": -33, "CH4(g)": 18, "C2H4(g)": 0.2, "cyclo[C(CH2)CHCHCHCH](g)": 0.041, "CH3(g)": 0.017}, "left_after_its_purge": {}}]}, "simulated_window_up_to_400_°C": {"rev-vdW-DF2": "400 °C", "r²SCAN+rVV10": "none", "optB88-vdW": "375 to 400 °C", "RPBE": "250 to 400 °C", "agreement": "The functionals disagree on whether there is one.", "rev-vdW-DF2, if every adsorbate crowds every other": "none", "what the precursor's own deposition leaves of each window if its carbon can also become graphite with no barrier": {"rev-vdW-DF2": "none", "optB88-vdW": "none", "RPBE": "250 °C"}, "caveat": "Within rev-vdW-DF2's window, a long dose of the precursor by itself favours solid C. It might go on decomposing on that solid, which the model can't show, so a real window may end far lower.", "solids_within_a_cycle": "At 400 °C rev-vdW-DF2 favours solid C after Ir(MeCp)(cod), by 1.10 eV an atom. The model keeps such atoms on top, for another dose to remove, so a real film may be less pure, or that solid.", "self-limited growth, without the window's other conditions": {"rev-vdW-DF2": "375 to 400 °C", "r²SCAN+rVV10": "none", "optB88-vdW": "350 to 400 °C", "RPBE": "250 to 400 °C"}}}